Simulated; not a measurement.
{"material": "amorphous SiO₂/largely crystalline HfO₂ with an oxide layer of 75% Ga and 25% W", "family": "dipole layers between amorphous silica and largely crystalline hafnia", "design": {"dopant": "W", "codopant": "Ga", "share": 75}, "added_cations_1e14_per_cm2": {"Ga": 5.44, "W": 1.81}, "method": "Learned potentials made this structure. NEP89 quenched the two films, and PET-MAD relaxed them, and then, with every mass set to 25 u, melted the middle of the stack at 5000 K, held it at 3200 K for 4.5 ps, cooled it to 1400 K in 9 ps and then to 100 K, and relaxed it. r²SCAN at 500 eV (PAW, Γ point, dipole correction) then relaxed it for up to 12 steps, towards 0.12 eV/Å. Atoms tagged 0 stayed where the potentials put them, and those tagged 2 moved as one body. The undoped stacks' and crystalline oxides' values were calculated beforehand in the DFT code, with the same PAW files. A threshold shift is the vacuum step of a blank, which is the same stack with a layer of HfO₂, less this stack's.", "check_against_measurements": "This method missed its check: for six elements, differences between mean shifts were 0.32 V off, where 0.25 was allowed and predicting no change gives 0.44. That supports a large change's direction, and not its size. The other quantities are unchecked. No measured shift was compared for Ga. No measured shift was compared for W.", "limits": "There is no silicon channel, gate metal or fixed charge, and the layer was put at the interface by hand. The potentials have no explicit long-range electrostatics. PET-MAD's energies favour large dipoles more than r²SCAN's do, so it probably exaggerates differences between layers. The slab's free faces can set its gap. The melt's height is fixed by an assumed volume for each oxide, which the added thickness mostly repeats.", "note": "This is one small glass. Its step scatters from glass to glass by 0.6 to 1.2 V, depending on the layer, so only the mean of many is a prediction. A state's shares are as the DFT code divides it among the atoms, and another division would give other shares.", "zero_of_the_shifts": "The blank only adds HfO₂ to HfO₂, which should shift nothing, yet its vacuum step lies 0.26 ± 0.05 V from that of the stack with no layer, for an unknown cause. So the zero of these shifts is unsure by about that much, and those from the blank were mostly more negative than the measured ones.", "threshold_shift_of_all_cells_V": {"mean": 0.185, "standard_error": 0.071, "cells": 127, "mean_from_the_stack_with_no_layer": 0.453}, "r2SCAN": {"vacuum_step_hafnia_less_silica_eV": -1.232, "slab_gap_eV": 3.21, "highest_filled_state_shares": {"Si": 0.0, "O": 0.94, "Hf": 0.03, "Ga": 0.03, "W": 0.0}, "lowest_empty_state_shares": {"Si": 0.0, "O": 0.4, "Hf": 0.04, "Ga": 0.04, "W": 0.52}, "threshold_shift_V": -0.034, "largest_force_left_eV_per_angstrom": 0.116, "dopants": {"Ga": {"effective_coordination_number": 3.73, "oxygen_bond_angstrom": 1.841, "share_of_its_oxygens_on_Si": 0.12, "share_of_its_oxygens_on_Hf": 0.53}, "W": {"effective_coordination_number": 3.94, "oxygen_bond_angstrom": 1.779, "share_of_its_oxygens_on_Si": 0.0, "share_of_its_oxygens_on_Hf": 0.5}}, "Si_O_Si_bridges": 47, "oxygens_on_one_Si": 2, "O_O_bonds": 0}, "structure_from_the_learned_potentials": {"cell_angstrom": [10.5, 10.5, 29.0], "elements": "Si O Si O O O O O O Si O O Si O O O Si O O O Si O O O Si O O O O O Si O Si Si Si Si Si Si O O O O O Si Si O O O Si O O Si O Si Si O O Si O Si O O O O Si O O O O O Si O O O O Hf O O O O Hf O O Hf O Hf Hf O O O O O Hf O Hf O Hf O Hf Hf Hf O Hf O Hf O Hf O Hf O O Hf O O Hf O Hf O O O O O O Hf Hf Hf Hf O O O O Hf O O O O O O O O O Hf O O O O O O Ga W O O Ga O Ga O O Ga Ga O O Ga O O O W O", "tags": "11010110011110111000000011111010111100011100100100101001100110111001000112222112122212121111211211121212221122211211221112111221122222221111221211111111111111111111111", "positions_angstrom": [[8.908, 3.646, 12.607], [8.584, 2.045, 12.632], [9.562, 9.841, 6.403], [10.147, 8.354, 11.776], [8.583, 8.67, 5.794], [10.401, 3.737, 11.957], [2.009, 1.959, 11.952], [3.155, 3.699, 7.958], [9.185, 4.072, 5.698], [3.527, 5.535, 11.384], [2.673, 0.393, 9.846], [0.368, 0.207, 11.051], [7.891, 8.225, 9.54], [2.905, 9.26, 7.69], [3.822, 8.572, 10.096], [5.929, 3.596, 9.812], [2.677, 9.361, 9.262], [1.441, 1.63, 7.393], [7.373, 2.01, 5.877], [2.531, 6.176, 7.408], [7.741, 3.559, 6.329], [5.068, 5.57, 7.687], [2.299, 7.861, 5.467], [6.284, 1.317, 8.149], [1.953, 0.479, 11.325], [1.296, 3.115, 9.722], [9.156, 9.249, 9.539], [5.013, 5.009, 11.83], [6.992, 0.034, 12.283], [8.574, 0.166, 7.419], [6.574, 9.023, 11.987], [7.752, 3.458, 7.984], [3.66, 8.512, 11.72], [6.905, 2.541, 9.04], [6.155, 3.944, 11.403], [7.312, 1.513, 11.816], [7.122, 0.737, 6.892], [2.515, 6.272, 5.79], [0.587, 4.054, 7.413], [2.611, 9.7, 12.135], [6.031, 2.497, 12.164], [3.485, 5.654, 9.783], [2.121, 0.061, 5.489], [1.067, 1.28, 5.824], [8.924, 7.303, 11.956], [4.037, 5.784, 5.313], [10.129, 0.573, 5.49], [1.242, 8.681, 9.65], [3.575, 5.255, 8.242], [0.416, 9.106, 6.914], [7.71, 4.397, 11.712], [7.108, 8.424, 6.493], [2.865, 4.746, 15.275], [5.492, 5.781, 6.127], [1.964, 9.177, 6.364], [6.656, 8.835, 10.377], [5.067, 8.751, 12.473], [1.657, 3.068, 8.13], [7.347, 8.009, 8.053], [1.347, 3.328, 11.339], [8.43, 6.931, 10.423], [6.373, 9.893, 6.334], [3.209, 6.979, 12.078], [2.36, 4.51, 11.81], [10.47, 9.253, 10.475], [0.985, 2.749, 5.115], [1.237, 5.369, 5.242], [7.674, 1.737, 10.233], [6.233, 7.219, 5.861], [6.572, 4.59, 5.801], [0.334, 4.105, 5.812], [7.63, 7.994, 12.674], [2.162, 9.212, 18.273], [2.359, 8.149, 22.064], [0.596, 3.216, 23.879], [4.108, 7.035, 22.351], [5.853, 5.629, 21.865], [0.574, 1.426, 20.214], [4.093, 1.457, 20.221], [7.612, 0.409, 23.816], [5.987, 0.29, 19.656], [4.104, 3.22, 23.878], [0.602, 0.407, 23.822], [4.101, 1.784, 22.353], [2.339, 1.472, 18.398], [0.608, 7.033, 22.358], [9.34, 5.246, 19.848], [7.599, 3.218, 23.875], [7.388, 4.301, 19.599], [4.486, 6.862, 16.115], [6.703, 9.904, 17.696], [0.638, 4.188, 20.036], [9.35, 4.368, 23.452], [5.848, 1.95, 18.444], [5.771, 5.609, 19.751], [2.346, 0.372, 21.868], [9.352, 0.132, 19.762], [2.228, 4.065, 18.032], [7.762, 2.805, 18.202], [2.349, 4.367, 23.453], [2.394, 0.065, 19.79], [5.851, 2.9, 22.058], [0.624, 8.018, 18.691], [4.1, 5.659, 23.819], [0.597, 1.782, 22.35], [4.114, 8.468, 23.879], [7.644, 8.079, 18.428], [0.633, 6.717, 20.251], [5.852, 4.369, 23.447], [7.607, 8.468, 23.877], [5.858, 8.152, 22.056], [3.914, 8.066, 18.127], [8.712, 4.085, 14.148], [9.35, 5.628, 21.872], [2.342, 5.37, 19.736], [5.572, 0.434, 14.868], [9.36, 9.62, 23.448], [9.361, 8.15, 22.064], [4.016, 6.794, 20.155], [7.528, 4.582, 16.791], [0.528, 9.417, 20.118], [0.612, 8.465, 23.885], [7.606, 6.759, 20.192], [3.955, 2.729, 18.511], [0.578, 2.665, 18.488], [7.603, 1.784, 22.346], [5.86, 9.617, 23.448], [7.643, 9.454, 19.957], [4.334, 9.519, 19.518], [5.855, 0.376, 21.865], [7.598, 5.661, 23.824], [7.607, 7.035, 22.352], [4.104, 0.409, 23.821], [2.349, 2.896, 22.067], [9.356, 0.375, 21.861], [2.344, 5.624, 21.869], [5.719, 4.489, 14.733], [9.333, 1.485, 18.255], [2.287, 6.74, 18.185], [8.445, 10.156, 15.17], [0.602, 5.657, 23.829], [2.359, 9.618, 23.453], [7.681, 1.535, 20.177], [9.35, 2.902, 22.059], [4.917, 4.546, 17.549], [2.697, 0.464, 14.547], [5.832, 7.154, 18.362], [0.076, 5.459, 15.813], [7.049, 0.293, 16.045], [3.967, 0.535, 15.675], [9.526, 9.193, 17.981], [4.037, 9.537, 16.681], [9.308, 8.89, 16.005], [0.638, 2.604, 16.471], [10.433, 6.706, 14.458], [3.963, 2.188, 16.453], [9.512, 4.045, 18.174], [8.968, 5.686, 16.791], [1.397, 4.155, 16.202], [8.177, 7.4, 16.395], [9.59, 6.227, 12.966], [7.354, 3.628, 15.215], [9.435, 6.642, 18.382], [7.326, 2.123, 16.256], [4.125, 4.247, 19.901], [4.516, 5.13, 15.907], [0.339, 8.188, 15.325]]}, "structure_after_r2SCAN": {"cell_angstrom": [10.5, 10.5, 29.0], "elements": "Si O Si O O O O O O Si O O Si O O O Si O O O Si O O O Si O O O O O Si O Si Si Si Si Si Si O O O O O Si Si O O O Si O O Si O Si Si O O Si O Si O O O O Si O O O O O Si O O O O Hf O O O O Hf O O Hf O Hf Hf O O O O O Hf O Hf O Hf O Hf Hf Hf O Hf O Hf O Hf O Hf O O Hf O O Hf O Hf O O O O O O Hf Hf Hf Hf O O O O Hf O O O O O O O O O Hf O O O O O O Ga W O O Ga O Ga O O Ga Ga O O Ga O O O W O", "tags": "11010110011110111000000011111010111100011100100100101001100110111001000112222112122212121111211211121212221122211211221112111221122222221111221211111111111111111111111", "positions_angstrom": [[8.874, 3.573, 12.627], [8.508, 1.984, 12.667], [9.562, 9.841, 6.403], [10.149, 8.292, 11.779], [8.583, 8.67, 5.794], [10.333, 3.652, 11.91], [1.975, 1.928, 11.954], [3.155, 3.699, 7.958], [9.185, 4.072, 5.698], [3.477, 5.488, 11.387], [2.647, 0.36, 9.864], [0.34, 0.167, 11.071], [7.871, 8.168, 9.553], [2.905, 9.26, 7.69], [3.783, 8.534, 10.102], [5.926, 3.585, 9.815], [2.65, 9.336, 9.265], [1.441, 1.63, 7.393], [7.373, 2.01, 5.877], [2.531, 6.176, 7.408], [7.741, 3.559, 6.329], [5.068, 5.57, 7.687], [2.299, 7.861, 5.467], [6.284, 1.317, 8.149], [1.925, 0.44, 11.341], [1.282, 3.085, 9.713], [9.109, 9.225, 9.581], [4.942, 4.926, 11.853], [6.974, -0.041, 12.225], [8.574, 0.166, 7.419], [6.544, 8.942, 11.982], [7.752, 3.458, 7.984], [3.626, 8.463, 11.725], [6.907, 2.538, 9.041], [6.102, 3.881, 11.422], [7.27, 1.454, 11.798], [7.122, 0.737, 6.892], [2.515, 6.272, 5.79], [0.587, 4.054, 7.413], [2.577, 9.65, 12.137], [5.965, 2.408, 12.125], [3.476, 5.63, 9.787], [2.121, 0.061, 5.489], [1.067, 1.28, 5.824], [8.921, 7.249, 11.964], [4.037, 5.784, 5.313], [10.129, 0.573, 5.49], [1.204, 8.666, 9.632], [3.575, 5.255, 8.242], [0.416, 9.106, 6.914], [7.644, 4.338, 11.786], [7.108, 8.424, 6.493], [2.964, 4.662, 15.319], [5.492, 5.781, 6.127], [1.964, 9.177, 6.364], [6.602, 8.714, 10.38], [5.036, 8.692, 12.482], [1.657, 3.068, 8.13], [7.347, 8.009, 8.053], [1.303, 3.283, 11.328], [8.435, 6.876, 10.426], [6.373, 9.893, 6.334], [3.173, 6.933, 12.081], [2.28, 4.492, 11.798], [10.442, 9.217, 10.488], [0.985, 2.749, 5.115], [1.237, 5.369, 5.242], [7.676, 1.731, 10.232], [6.233, 7.219, 5.861], [6.572, 4.59, 5.801], [0.334, 4.105, 5.812], [7.617, 7.933, 12.676], [2.25, 9.134, 18.322], [2.449, 8.032, 22.108], [0.686, 3.098, 23.923], [4.198, 6.918, 22.395], [5.943, 5.511, 21.909], [0.668, 1.323, 20.252], [4.184, 1.351, 20.264], [7.702, 0.291, 23.86], [6.072, 0.197, 19.699], [4.194, 3.102, 23.922], [0.692, 0.289, 23.866], [4.191, 1.667, 22.397], [2.434, 1.396, 18.45], [0.698, 6.915, 22.402], [9.434, 5.161, 19.888], [7.689, 3.101, 23.919], [7.468, 4.223, 19.638], [4.611, 6.79, 16.139], [6.773, 9.814, 17.723], [0.74, 4.093, 20.069], [9.44, 4.251, 23.496], [5.939, 1.865, 18.503], [5.851, 5.524, 19.795], [2.436, 0.255, 21.911], [9.444, 0.036, 19.806], [2.327, 3.996, 18.064], [7.852, 2.717, 18.256], [2.439, 4.25, 23.496], [2.486, -0.019, 19.829], [5.941, 2.782, 22.101], [0.716, 7.935, 18.739], [4.19, 5.542, 23.863], [0.687, 1.664, 22.394], [4.204, 8.35, 23.923], [7.716, 7.988, 18.46], [0.718, 6.616, 20.288], [5.942, 4.252, 23.49], [7.697, 8.351, 23.921], [5.948, 8.035, 22.1], [3.999, 8.005, 18.099], [8.774, 4.006, 14.177], [9.44, 5.511, 21.916], [2.44, 5.287, 19.774], [5.726, 0.362, 14.881], [9.45, 9.503, 23.492], [9.451, 8.033, 22.108], [4.103, 6.694, 20.213], [7.624, 4.514, 16.838], [0.613, 9.315, 20.167], [0.702, 8.348, 23.929], [7.706, 6.673, 20.223], [4.052, 2.637, 18.546], [0.664, 2.579, 18.523], [7.693, 1.667, 22.39], [5.95, 9.5, 23.492], [7.732, 9.361, 19.984], [4.437, 9.434, 19.506], [5.945, 0.258, 21.909], [7.688, 5.543, 23.868], [7.697, 6.918, 22.396], [4.194, 0.291, 23.865], [2.439, 2.779, 22.111], [9.446, 0.258, 21.905], [2.434, 5.506, 21.913], [5.809, 4.396, 14.764], [9.424, 1.395, 18.303], [2.39, 6.667, 18.219], [8.577, 10.105, 15.22], [0.692, 5.54, 23.873], [2.449, 9.5, 23.497], [7.776, 1.438, 20.22], [9.44, 2.785, 22.103], [5.012, 4.456, 17.574], [2.89, 0.467, 14.443], [5.907, 7.067, 18.405], [0.141, 5.373, 15.822], [7.166, 0.214, 16.092], [4.096, 0.477, 15.641], [9.624, 9.106, 18.017], [4.057, 9.468, 16.636], [9.412, 8.816, 16.048], [0.739, 2.539, 16.518], [10.462, 6.611, 14.457], [4.075, 2.091, 16.49], [9.594, 3.954, 18.229], [9.057, 5.62, 16.826], [1.486, 4.097, 16.246], [8.266, 7.337, 16.438], [9.583, 6.167, 12.974], [7.439, 3.553, 15.272], [9.534, 6.55, 18.412], [7.424, 2.048, 16.318], [4.217, 4.152, 19.932], [4.616, 5.054, 15.94], [0.405, 8.083, 15.32]]}, "run_times": ["melt and quench of 2 cells with the learned potential PET-MAD, 64 runs (167 atoms): 2,090 to 6,713 s each on 4 vCPUs (AMD EPYC, Intel Xeon).", "r²SCAN relaxation, 127 runs (167 atoms): 114 to 1,337 s each on 16 vCPUs (AMD EPYC, Intel Xeon).", "HSE06 single point, 4 runs (167 atoms): 432 to 1,443 s each on 16 vCPUs (AMD EPYC, Intel Xeon)."]}